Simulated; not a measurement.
{"material": "amorphous Fe₅₈Cr₃₂B₁₀", "nominal_atomic_percent": {"B": 10.0, "Cr": 32.0, "Fe": 58.0}, "how_its_cells_were_made": "The learned potential PET-OMat-S 1.0 cooled 4 melts of about 100 atoms (starting temperature 2300 to 2500 K) at 63 to 69 K/ps, with its pressure corrected to DFT's, to 45% of their starting temperature, and then to 300 K in a few ps. VASP, in r²SCAN at one k-point, with collinear spin from a ferromagnetic start, then relaxed each glass's atoms and volume at 0 K. So fast a quench leaves more disorder than a real glass has, and the composition may really crystallise or unmix.", "cell": "Number 4 of 4. One cell's values scatter about the glass's.", "atoms_in_the_cell": {"B": 10, "Cr": 32, "Fe": 58}, "structure": {"method": "A learned potential's quench, relaxed in r²SCAN by VASP.", "cubic_cell_side_angstrom": 10.553, "positions_angstrom": {"B": [[2.86, 7.42, 5.46], [3.71, 8.06, 4.03], [8.64, 2.66, 4.5], [1.64, 4.47, 3.97], [1.27, 8.14, 5.79], [4.33, 1.25, 7.89], [6.57, 3.53, 7.91], [7.98, 2.38, 7.98], [4.12, 5.38, 8.69], [0.89, 9.21, 7.06]], "Cr": [[8.28, 4.1, 9.22], [6.79, 10.29, 5.72], [8.23, 6.56, 3.01], [9.67, 9.92, 10.49], [5.12, 7.67, 5.79], [5.47, 3.67, 5.81], [3.48, 5.87, 4.06], [8.81, 1.81, 10.1], [2.63, 3.92, 9.88], [6.43, 1.95, 1.97], [9.93, 8.84, 2.79], [3.54, 9.46, 2.35], [9.43, 8.05, 8.27], [1.16, 8.47, 1.34], [2.16, 2.36, 3.83], [6.24, 1.57, 7.08], [5.12, 7.32, 8.88], [2.53, 10.52, 8.13], [0.11, 9.85, 4.99], [1.29, 5.88, 0.63], [3.42, 8.62, 10.16], [9.69, 5.43, 6.96], [0.49, 3.74, 2.31], [7.98, 3.78, 6.21], [5.25, 10.06, 9.15], [7.81, 0.09, 8.33], [7.41, 8.4, 4.37], [6.22, 2.08, 9.58], [6.52, 1.81, 4.43], [0.3, 3.36, 5.64], [0.58, 6.19, 2.79], [6.79, 6.51, 0.52]], "Fe": [[6.01, 5.55, 7.36], [4.59, 0.5, 0.84], [3.21, 7.12, 1.99], [1.05, 8.76, 9.23], [4.88, 9.82, 4.47], [2.22, 2.35, 7.64], [5.46, 5.22, 2.14], [4.65, 3.21, 0.89], [1.25, 5.89, 5.41], [5.47, 7.57, 2.95], [4.08, 5.9, 0.26], [3.56, 1.66, 9.72], [3.59, 5.89, 6.78], [8.82, 2.78, 2.33], [1.51, 0.03, 3.05], [2.99, 8.29, 7.41], [8.98, 1.4, 6.24], [7.77, 6.36, 8.78], [6.23, 10.16, 2.65], [7.71, 8.62, 1.62], [9.52, 4.81, 4.27], [10.35, 0.16, 7.95], [4.36, 3.38, 7.92], [0.14, 3.55, 10.5], [10.4, 5.68, 9.29], [2.1, 10.5, 0.38], [1.61, 4.64, 7.68], [9.9, 7.29, 5.0], [2.71, 9.69, 5.29], [5.77, 4.65, 9.64], [2.86, 3.82, 5.67], [9.52, 7.34, 0.4], [10.19, 2.88, 7.98], [10.31, 1.61, 3.83], [1.24, 1.1, 5.93], [5.45, 8.6, 0.75], [2.49, 2.16, 1.36], [0.21, 1.36, 1.38], [0.97, 1.51, 9.58], [6.83, 8.36, 7.41], [7.83, 6.52, 6.04], [4.56, 3.48, 3.59], [7.43, 8.56, 9.75], [2.46, 6.58, 9.18], [3.89, 1.46, 5.75], [7.18, 3.91, 0.91], [8.6, 0.44, 1.9], [4.77, 9.92, 6.9], [8.89, 9.23, 6.35], [4.13, 1.15, 3.14], [9.22, 5.08, 1.2], [2.84, 4.53, 2.06], [0.95, 7.02, 7.49], [7.29, 4.12, 3.57], [8.5, 0.2, 4.12], [6.98, 0.07, 0.26], [1.67, 8.05, 3.83], [5.97, 5.73, 4.67]]}}, "density": {"method": "The volume that VASP's r²SCAN gave after the learned potential's quench.", "known_error": "Against 31 measured amorphous metals it was 3% high on average, and its root-mean-square error in a change was 9%.", "g_per_cm3": 7.08}}